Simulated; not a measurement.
{"material": "Pbam Ru₅Si₃(100) on I4/mcm Zr₂Ni(101)", "family": "joints between two conductors", "design": {"substrate": "Zr2Ni", "film": "Ru5Si3", "fit": 1}, "method": "One abrupt interface between two stoichiometric slabs in vacuum, at 0 K, with the film strained to the substrate. Indices are on the axes of each space group's standard setting. Each crystal was relaxed beforehand in r²SCAN+rVV10 in VASP. The learned potential PET-MAD ranked its faces and endings, and with D3 chose the arrangement, and but for magnetic metals and some other magnets set the film's thinning and inner displacements and each slab's far face, which DFT holds as they are. r²SCAN+rVV10 in our DFT code (PAW, 480 eV, dipole correction) relaxed up to 6 Å on each side of the interface, and the same atoms of each slab alone, for up to three pairs of endings. The values are those of the pair with the highest work of separation less the cost of its two cuts, which is the potential's less what the bare slabs gain in DFT.", "check_against_measurements": {"summary": "The works were compared with published values for 30 pairs. The 6 pairs of solid elements, whose values rest on estimated surface energies, were 0.27 J/m² off (root mean square), but the 24 of a metal on a carbide, nitride or boride, mostly measured as liquid drops and then raised by 28% (the median by which the solid metals' calculated surface energies exceed their liquids' measured surface tensions), were 1.3 J/m² too high on average, and their differences hardly beat predicting none (1.15 against 1.26 J/m²). The work functions of 41 faces, nearly all of elements, were 0.31 eV off, and 0.11 eV too low on average. Works between other compounds, and the distance, are unchecked. About a fifth of the library was added after this comparison: most of its magnets, ordered alloys and semimetals, every crystal of over 24 atoms, and those with Pr, Nd or a noble gas.", "properties": {"work of separation": {"bar": "missed, with an error in a change of 1.18 J/m², against a bar of 0.45 and 1.44 for predicting no change", "least_change_taken_as_resolved": "1.45 J/m²"}, "contact potential": {"bar": "missed, with an error in a change of 0.41 eV, against a bar of 0.30 and 0.82 for predicting no change", "least_change_taken_as_resolved": "0.45 eV"}}}, "warnings": ["Nothing tests how far the two crystals would react in time, or whether this interface could be grown. Other faces, endings or oxygen contents can give very different values."], "caution": "Some of these results are doubtful; see the notes after them.", "substrate": {"formula": "Zr2Ni", "space_group": "I4/mcm", "lattice_lengths_A": [6.451, 6.451, 5.235], "face": "(101)", "cells_in_the_ending": 1, "outer_planes_before_relaxing": "Zr, Ni at 0.3 Å, Zr at 0.7 Å, Zr at 2.0 Å", "on_the_relaxed_bare_face": "each element's outermost atom lies at a depth of 0.0 Å for Zr and 0.4 Å for Ni", "bare_work_function_eV": 3.61}, "film": {"formula": "Ru5Si3", "space_group": "Pbam", "lattice_lengths_A": [5.232, 9.775, 4.016], "face": "(100)", "cells_in_the_ending": 1, "outer_planes_before_relaxing": "RuSi, Ru₂Si at 0.8 Å, Ru₂Si at 1.8 Å, RuSi at 2.6 Å", "on_the_relaxed_bare_face": "each element's outermost atom lies at a depth of 0.0 Å for Ru and 0.1 Å for Si", "note": "The lattice lengths are the unstrained crystal's, and the bare levels the strained film's.", "bare_work_function_eV": 4.6}, "fit": "2 cells of Ru₅Si₃(100) on 3 of Zr₂Ni(101), with [001] along [10-1], in 80.4 Å² and 134 atoms; the film is strained by +3.4% and −1.0% in the plane and −1.0% along its normal", "values": {"work_of_separation_J_per_m2": 4.94, "shortest_distance_across_A": 2.14, "contact_potential_eV": 0.99}, "standard_errors": {"work_of_separation_J_per_m2": 0.04, "contact_potential_eV": 0.05, "shortest_distance_across_A": 0.09}, "definitions": {"work_of_separation_J_per_m2": "The energy to part the interface into two relaxed slabs, with the film still strained.", "shortest_distance_across_A": "The shortest distance between an atom of the substrate and one of the film.", "contact_potential_eV": "The film's work function less the substrate's, on the bare faces that join.", "standard_errors": "Rough allowances for tied endings, a field in a slab, charge in r²SCAN's bands or a semimetal's gap on the k-mesh. They aren't statistical, and leave out the method's own error."}, "search": ["the learned potential PET-MAD, with D3's dispersion, relaxed 96 placings of 3 pairs of endings, and has a work of separation of 5.24 J/m² for this one", "Zr₂Ni ends, before relaxing and in one cell of its face, in Zr, Ni at 0.3 Å, Zr at 0.7 Å, Zr at 2.0 Å", "Ru₅Si₃ ends, before relaxing and in one cell of its face, in RuSi, Ru₂Si at 0.8 Å, Ru₂Si at 1.8 Å, RuSi at 2.6 Å"], "other_endings": ["in the same DFT with Ru₅Si₃ ending in Ru₂Si, Ru₂Si at 1.1 Å, RuSi at 1.9 Å, Ru₂Si at 2.7 Å, which ranks 0.04 J/m² behind: contact potential +1.03 eV and work of separation 4.91 J/m², with a bare work function of 4.63 eV for Ru₅Si₃ and Si–Ni nearest across (its joined cell's furthest atom, of Ru, moved 0.54 Å)", "in the same DFT with Ru₅Si₃ ending in Ru₂Si, RuSi at 0.9 Å, Ru₂Si at 1.7 Å, Ru₂Si at 2.7 Å, which ranks 0.16 J/m² behind: contact potential +1.09 eV and work of separation 4.87 J/m², with a bare work function of 4.69 eV for Ru₅Si₃ and Si–Ni nearest across (its joined cell's furthest atom, of Ru, moved 1.08 Å)", "another pair of endings ties with the first, in this ranking or in the potential's alone, so its values could have come first"], "bonding": "shortest distance across 2.14 Å (Si–Ni, the film's atom first); contacts within 1.17 times their covalent radii and 0.7 Å of both atoms' shortest: Si–Ni 3.7 per nm² at 2.14–2.62 Å, Ru–Ni 7.5 per nm² at 2.49–2.94 Å, Ru–Zr 27.4 per nm² at 2.60–3.26 Å, Si–Zr 12.4 per nm² at 2.69–3.21 Å", "structure": {"cell_A": [[6.562, 5.095, 0.0], [-9.215, 5.095, 0.0], [0.0, 0.0, 38.4]], "symbols": "Zr Ni Zr Zr Ni Zr Zr Ni Zr Zr Ni Zr Zr Ni Zr Zr Ni Zr Zr Ni Zr Zr Ni Zr Zr Ni Zr Zr Ni Zr Zr Ni Zr Zr Ni Zr Zr Ni Zr Zr Ni Zr Zr Ni Zr Zr Ni Zr Zr Ni Zr Zr Ni Zr Si Ru Ru Ru Ru Si Ru Si Si Ru Ru Ru Ru Si Ru Si Si Ru Ru Ru Ru Si Ru Si Si Ru Ru Ru Ru Si Ru Si Si Ru Ru Ru Ru Si Ru Si Si Ru Ru Ru Ru Si Ru Si Si Ru Ru Ru Ru Si Ru Si Si Ru Ru Ru Ru Si Ru Si Si Ru Ru Ru Ru Si Ru Si Si Ru Ru Ru Ru Si Ru Si", "substrate_atoms": 54, "positions_from_the_learned_potential_A": [[-5.86, 4.86, 7.35], [-3.29, 5.5, 7.67], [-2.02, 7.93, 7.95], [0.53, 7.25, 9.25], [-4.73, 4.5, 9.58], [-2.07, 5.24, 9.92], [-2.04, 7.92, 11.27], [-5.98, 3.53, 11.64], [0.62, 5.9, 11.99], [-2.03, 5.24, 13.32], [-0.68, 7.62, 13.67], [-4.61, 3.19, 14.03], [0.72, 5.89, 15.44], [-1.98, 6.65, 15.66], [-0.62, 8.96, 16.0], [-4.54, 3.18, 17.52], [-3.39, 5.59, 17.57], [-0.74, 6.51, 18.1], [4.65, 4.86, 7.35], [-8.55, 5.5, 7.67], [1.94, 2.84, 7.95], [-4.73, 7.25, 9.25], [5.79, 4.5, 9.58], [-7.33, 5.24, 9.92], [1.92, 2.82, 11.27], [4.54, 3.53, 11.64], [-4.64, 5.9, 11.99], [-7.31, 5.25, 13.29], [3.25, 2.53, 13.66], [-3.33, 8.32, 14.0], [-4.66, 5.89, 15.33], [-7.23, 6.61, 15.73], [3.23, 3.87, 16.01], [-3.35, 8.25, 17.45], [-8.57, 5.46, 17.49], [-5.93, 6.18, 18.24], [-0.6, 4.86, 7.35], [1.97, 5.5, 7.67], [-3.32, 2.84, 7.95], [-0.78, 2.16, 9.25], [0.53, 4.5, 9.58], [3.19, 5.24, 9.92], [-3.34, 2.82, 11.27], [-0.72, 3.53, 11.64], [-0.68, 0.8, 11.99], [3.22, 5.25, 13.3], [-2.0, 2.56, 13.69], [0.64, 3.26, 14.05], [-0.68, 0.85, 15.3], [3.33, 6.64, 15.76], [-1.9, 3.94, 16.13], [0.64, 3.18, 17.68], [2.04, 5.5, 17.98], [-1.92, 1.23, 18.1], [-5.84, 5.89, 30.96], [-0.68, 2.62, 31.05], [-4.25, 3.85, 30.88], [1.96, 2.63, 30.16], [-0.23, 8.83, 30.22], [0.42, 4.6, 30.14], [-1.93, 4.25, 29.31], [-8.15, 5.5, 29.42], [-4.33, 3.95, 28.58], [-0.3, 2.15, 28.6], [-5.88, 5.95, 28.52], [0.41, 4.63, 27.68], [0.0, 8.54, 27.64], [1.92, 2.69, 27.55], [-8.17, 5.53, 26.83], [-1.93, 4.25, 26.81], [-5.75, 5.78, 26.14], [-0.59, 2.51, 26.01], [-4.22, 3.82, 25.98], [2.03, 2.55, 25.11], [-6.84, 3.78, 25.07], [0.5, 4.51, 24.94], [-1.89, 4.29, 24.24], [-8.18, 5.54, 24.34], [-4.34, 4.12, 23.63], [-0.43, 2.06, 23.47], [-5.85, 5.94, 23.49], [0.33, 4.42, 22.48], [-6.19, 3.51, 22.09], [1.96, 2.66, 22.71], [-8.12, 5.53, 21.81], [-1.93, 4.29, 21.58], [-5.82, 6.02, 21.15], [-0.78, 2.25, 20.83], [-4.48, 4.62, 19.92], [1.94, 2.91, 20.39], [-0.66, 9.03, 19.41], [0.59, 4.79, 19.9], [-1.77, 4.23, 18.98], [0.85, 1.06, 19.51], [-2.55, 8.44, 30.96], [2.61, 5.17, 31.05], [-0.97, 6.4, 30.88], [5.24, 5.18, 30.16], [-3.51, 6.28, 30.22], [-2.86, 2.05, 30.14], [1.36, 6.79, 29.31], [-4.87, 8.05, 29.42], [-1.04, 6.5, 28.58], [2.98, 4.7, 28.6], [-2.59, 8.5, 28.52], [-2.87, 2.08, 27.68], [-3.28, 5.99, 27.64], [5.2, 5.23, 27.55], [-4.89, 8.08, 26.83], [1.35, 6.8, 26.81], [-2.46, 8.33, 26.14], [2.69, 5.06, 26.01], [-0.94, 6.37, 25.98], [5.31, 5.1, 25.11], [-3.56, 6.33, 25.07], [-2.78, 1.96, 24.94], [1.27, 6.77, 24.26], [-4.85, 8.1, 24.21], [-1.06, 6.48, 23.5], [3.02, 4.8, 23.4], [-2.49, 8.43, 23.5], [-3.11, 2.38, 22.54], [-3.31, 6.01, 22.39], [5.12, 5.36, 22.28], [-4.81, 8.15, 21.72], [1.43, 6.36, 21.95], [-2.16, 8.32, 21.25], [3.26, 5.37, 20.61], [-0.93, 6.35, 20.92], [5.73, 4.55, 19.82], [-3.18, 6.83, 19.71], [-3.05, 2.63, 20.11], [1.28, 7.2, 19.77], [3.54, 3.8, 18.79]], "relaxed_positions_A": [[-5.86, 4.86, 7.35], [-3.29, 5.5, 7.67], [-2.02, 7.93, 7.95], [0.53, 7.25, 9.25], [-4.73, 4.5, 9.58], [-2.07, 5.24, 9.92], [-2.04, 7.92, 11.27], [-5.98, 3.53, 11.64], [0.62, 5.9, 11.99], [-2.02, 5.25, 13.32], [-0.7, 7.62, 13.67], [-4.64, 3.21, 14.02], [0.68, 5.9, 15.42], [-2.02, 6.65, 15.66], [-0.65, 8.95, 16.03], [-4.62, 3.19, 17.47], [-3.38, 5.59, 17.58], [-0.75, 6.45, 18.08], [4.65, 4.86, 7.35], [-8.55, 5.5, 7.67], [1.94, 2.84, 7.95], [-4.73, 7.25, 9.25], [5.79, 4.5, 9.58], [-7.33, 5.24, 9.92], [1.92, 2.82, 11.27], [4.54, 3.53, 11.64], [-4.64, 5.9, 11.99], [-7.31, 5.26, 13.3], [3.24, 2.54, 13.66], [-3.34, 8.32, 14.0], [-4.69, 5.91, 15.32], [-7.27, 6.64, 15.74], [3.24, 3.89, 16.02], [-3.35, 8.25, 17.46], [-8.63, 5.47, 17.49], [-5.92, 6.18, 18.29], [-0.6, 4.86, 7.35], [1.97, 5.5, 7.67], [-3.32, 2.84, 7.95], [-0.78, 2.16, 9.25], [0.53, 4.5, 9.58], [3.19, 5.24, 9.92], [-3.34, 2.82, 11.27], [-0.72, 3.53, 11.64], [-0.68, 0.8, 11.99], [3.21, 5.26, 13.29], [-2.01, 2.56, 13.68], [0.63, 3.27, 14.05], [-0.7, 0.86, 15.3], [3.29, 6.65, 15.74], [-1.92, 3.93, 16.11], [0.62, 3.2, 17.62], [2.01, 5.49, 17.97], [-1.97, 1.26, 18.11], [-5.73, 5.88, 31.02], [-0.57, 2.61, 31.11], [-4.14, 3.84, 30.94], [2.07, 2.62, 30.21], [-0.12, 8.82, 30.28], [0.53, 4.59, 30.2], [-1.82, 4.23, 29.36], [-8.05, 5.49, 29.48], [-4.22, 3.94, 28.64], [-0.19, 2.14, 28.66], [-5.77, 5.94, 28.58], [0.51, 4.61, 27.74], [0.11, 8.53, 27.7], [2.02, 2.67, 27.61], [-8.07, 5.52, 26.89], [-1.82, 4.24, 26.86], [-5.64, 5.77, 26.2], [-0.49, 2.5, 26.07], [-4.11, 3.81, 26.04], [2.14, 2.54, 25.16], [-6.74, 3.77, 25.13], [0.61, 4.49, 25.0], [-1.78, 4.28, 24.29], [-8.11, 5.52, 24.36], [-4.28, 4.09, 23.71], [-0.35, 2.08, 23.48], [-5.79, 5.95, 23.56], [0.48, 4.47, 22.48], [-6.1, 3.56, 22.1], [2.09, 2.68, 22.73], [-8.06, 5.54, 21.83], [-1.83, 4.3, 21.68], [-5.68, 6.02, 21.2], [-0.67, 2.36, 20.81], [-4.49, 4.59, 19.86], [2.02, 2.84, 20.35], [-0.73, 8.96, 19.28], [0.54, 4.7, 19.98], [-1.82, 4.23, 19.03], [0.85, 1.03, 19.52], [-2.45, 8.43, 31.02], [2.71, 5.16, 31.11], [-0.86, 6.39, 30.94], [5.35, 5.17, 30.21], [-3.4, 6.27, 30.28], [-2.75, 2.04, 30.2], [1.46, 6.78, 29.36], [-4.76, 8.03, 29.48], [-0.94, 6.49, 28.64], [3.09, 4.68, 28.66], [-2.49, 8.49, 28.58], [-2.77, 2.07, 27.74], [-3.17, 5.98, 27.7], [5.3, 5.22, 27.61], [-4.79, 8.07, 26.89], [1.46, 6.79, 26.86], [-2.36, 8.31, 26.2], [2.79, 5.05, 26.07], [-0.83, 6.36, 26.04], [5.42, 5.09, 25.16], [-3.45, 6.32, 25.13], [-2.67, 1.95, 25.0], [1.4, 6.79, 24.33], [-4.75, 8.1, 24.3], [-0.96, 6.47, 23.58], [3.13, 4.8, 23.46], [-2.38, 8.38, 23.55], [-2.98, 2.37, 22.57], [-3.27, 5.97, 22.46], [5.12, 5.46, 22.2], [-4.73, 8.16, 21.81], [1.45, 6.51, 21.98], [-2.17, 8.36, 21.27], [3.08, 5.29, 20.7], [-0.91, 6.38, 20.95], [5.69, 4.61, 19.87], [-3.16, 6.84, 19.72], [-3.04, 2.58, 20.2], [1.26, 7.17, 19.71], [3.56, 3.83, 18.79]], "largest_force_eV_per_A": 0.013}, "notes_on_the_results": {"warnings": ["The joined cell has rearranged, moving an atom of Ru in Ru₅Si₃ by 1.3 Å, and another search could end elsewhere."]}, "run_times": ["structure search with the learned potential PET-MAD and D3 (134 atoms): 360 s on 16 vCPUs (Intel Xeon).", "r²SCAN+rVV10 relaxation of a slab in our DFT code, 7 runs (54 to 134 atoms): 112 to 398 s each on 16 vCPUs (AMD EPYC, Intel Xeon).", "r²SCAN+rVV10 single point of a slab in our DFT code, 7 runs (54 to 134 atoms): 77 to 466 s each on 16 vCPUs (AMD EPYC, Intel Xeon)."]}